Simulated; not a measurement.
{"formula": "CaTiF6", "space_group": "C2/m", "property": "effective masses", "method": {"name": "r²SCAN without spin–orbit coupling or phonons, as the bare bands' conductivity masses, averaged over each edge's carriers at 300 K", "program": "The DFT code and BoltzTraP2 26.3.1"}, "notes": ["A carrier's mass is the harmonic mean over directions.", "The distance to the next band is the least at one k-point, among the states within 0.1 eV of the edge.", "Coordinates of k are in the reciprocal axes of the conventional cell.", "The remaining notes are on the crystal's structure and ground state.", "The gap of a halide in r²SCAN is typically 25 to 35% too narrow, by our tests."], "caution": "Some of these results are doubtful; see the notes after them.", "structure": {"cell": {"a": 9.94, "b": 5.829, "c": 5.74, "beta": 125.23}, "sites": [["Ca", "2a", 0, 0, 0], ["Ti", "2d", 0, 0.5, 0.5], ["F", "4i", 0.2739, 0, 0.3363], ["F", "8j", 0.0311, 0.2731, 0.7572]], "relaxed_in": "r²SCAN", "starting_structure": "a calculated one from the Alexandria database"}, "values": {"electron_mass_mₑ": 8.9, "electron_masses_by_direction_mₑ": {"along b": 8.5, "at 16° from the normal to the ab plane": 8.9, "at 16° from a": 9.1}, "electron_density_of_states_mass_mₑ": 26, "effective_density_of_conduction_states_at_300_K_per_cm3": 3.3e+21, "conduction_bottom_at": "zone-boundary point k = (1, 0, 0)", "distance_to_the_next_conduction_band_eV": 0.0, "hole_mass_mₑ": 6.6, "hole_masses_by_direction_mₑ": {"along b": 4.6, "along c": 4.8, "normal to the bc plane": 31}, "hole_density_of_states_mass_mₑ": 13, "effective_density_of_valence_states_at_300_K_per_cm3": 1.2e+21, "valence_top_at": "zone-boundary point k = (1, 0, 0)", "distance_to_the_next_valence_band_eV": 0.0}, "ground_state": {"method": "r²SCAN", "program": "dft", "energy_above_hull_meV_per_atom": 0, "magnetic_order": "none"}, "notes_on_the_results": {"on_the_method": {"known_error": "We have no test on bands as narrow as its electrons' and holes', whose masses depend strongly on the functional, and whose real carriers often hop as small polarons."}}, "run_times": {"this_property": ["r²SCAN single point with band energies, 3 runs (8 atoms, 4×4×4 k-mesh): from 5 s (bands at 1 k-point) to 11 s (bands at 100 k-points) on 4 vCPUs (AMD EPYC), summing to 24 s.", "r²SCAN single point with band energies, 3 runs (8 atoms, 4×4×4 k-mesh): from 6 s (bands at 289 k-points) to 11 s (bands at 320 k-points) on 16 vCPUs (AMD EPYC), summing to 25 s.", "BoltzTraP2, band interpolation and Boltzmann transport (8 atoms, 7 bands, 452 irreducible k-points): 12 s on 4 vCPUs (AMD EPYC).", "Together these used 9.1 vCPU-minutes."]}}